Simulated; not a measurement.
{"formula": "Rb2NaCaF6", "space_group": "Fm-3m", "property": "relaxed structure and formation energy", "method": {"name": "r²SCAN", "program": "dft", "known_error": "On oxides and halides in our tests, it missed measured formation enthalpies by 0.07 eV per atom and volumes by 1% on average. Its competing phases and elements may have used any of our builds. Put on one zero, their energies agreed within 0.13 meV per atom in nine of ten, but about one magnetic run in fifty ended in another state."}, "notes": ["A learned potential took the relaxation's first steps, and DFT finished it. No distortion of lower symmetry was looked for, except any that an order of spins or orbitals brings, so the crystal may be unstable against one.", "The hull is built from a list of measured and predicted phases of these elements, in the same method. Most of those were relaxed by a learned potential and then loosely by DFT, which in a few left the potential's cell as it was.", "The states at the Fermi level are averaged over about 0.1 eV.", "The formation energy is relative to bcc Rb, bcc Na, fcc Ca and F₂ molecules.", "Our list of phases has no other structure of this formula, so none was compared.", "r²SCAN can give a metal moments that are too large, or that the real one lacks, and can choose the wrong order."], "caution": "Some of these results are doubtful; see the notes after them.", "values": {"formation_energy_eV_per_atom": -2.976, "energy_above_hull_meV_per_atom": 85, "cohesive_energy_eV_per_atom": 3.97, "band_gap_eV": 0.0, "states_at_fermi_level_per_eV_per_atom": 1.12, "unenhanced_sommerfeld_coefficient_mJ_per_K2_per_mol_of_atoms": 2.64, "density_g_per_cm3": 3.33, "volume_Å3_per_atom": 17.34, "magnetic_order": "ferromagnetic", "kind_of_order_is_decided_in_this_method": true, "net_moment_μB_per_formula_unit": 1.0, "dimensions_of_bonding": 3, "is_polar": false, "nearest_neighbours_Å": {"Ca–F": 2.21, "Na–F": 2.22, "Rb–F": 3.13}, "neighbours": {"Rb": "12 F at 3.13 Å [RbF₁₂ cuboctahedron]", "Na": "6 F at 2.22 Å [NaF₆ octahedron]", "Ca": "6 F at 2.21 Å [CaF₆ octahedron]", "F": "1 Ca at 2.21 Å, 1 Na at 2.22 Å and 4 Rb at 3.13 Å"}, "shortest_distances_of_other_pairs_Å": {"Rb–Na": 3.83, "Rb–Ca": 3.83}, "lowest_mixture_of_other_formulas": [{"formula": "RbCaF3", "space_group": "Pm-3m", "share_of_atoms": 0.5, "formation_energy_eV_per_atom": -3.72, "structure_is_from": "the Materials Project"}, {"formula": "RbF2", "space_group": "I4/mmm", "share_of_atoms": 0.3, "formation_energy_eV_per_atom": -2.038, "structure_is_from": "Alexandria"}, {"formula": "NaF", "space_group": "Fm-3m", "share_of_atoms": 0.2, "formation_energy_eV_per_atom": -2.951, "structure_is_from": "the Materials Project"}], "energy_above_that_mixture_meV_per_atom": 85}, "structure": {"cell": {"a": 8.851}, "sites": [["Rb", "8c", 0.25, 0.25, 0.25], ["Na", "4a", 0, 0, 0], ["Ca", "4b", 0.5, 0.5, 0.5], ["F", "24e", 0.2504, 0, 0]], "relaxed_in": "r²SCAN", "before_relaxation": {"source": "a calculated one from the Alexandria database", "space_group": "Fm-3m", "cell": {"a": 9.026}, "sites": [["Rb", "8c", 0.25, 0.25, 0.25], ["Na", "4a", 0, 0, 0], ["Ca", "4b", 0.5, 0.5, 0.5], ["F", "24e", 0.252, 0, 0]]}}, "notes_on_the_results": {"notes": ["Through its 6 F, Na shares corners with 6 Ca. Through its 6 F, Ca shares corners with 6 Na. That count leaves out Rb.", "The crystal's carriers and moments are those of holes in its anions' p bands. A functional without exact exchange spreads such holes too far, and so can a hybrid on the same symmetric structure. A real crystal would probably trap them, on single anions or in bonds between two, and not be a magnetic metal."]}, "run_times": {"relaxation_and_ground_state": ["The learned potential PET-MAD, first guess at the structure, which DFT may not use (10 atoms): 12 s on 4 vCPUs (Intel Xeon).", "r²SCAN single point, 13 runs: from 4 s (10 atoms, 5×5×5 k-mesh, light settings) to 45 s (20 atoms, 64 k-points, spin-polarised, light settings) on 4 vCPUs (Intel Xeon), summing to 4.0 min.", "r²SCAN single point, 3 runs (20 atoms, spin-polarised): from 7 s (256 k-points) to 26 s (64 k-points, light settings) on 16 vCPUs, summing to 50 s.", "r²SCAN relaxation, 3 runs (spin-polarised): from 11 s (10 atoms, 6×6×6 k-mesh, 4 steps) to 36 s (20 atoms, 256 k-points, 4 steps) on 16 vCPUs (Intel Xeon), summing to 80 s.", "r²SCAN single point with band energies (10 atoms, 8×8×8 k-mesh, bands at 68 k-points, spin-polarised): 6 s on 16 vCPUs (AMD EPYC).", "r²SCAN single point with band energies (10 atoms, 8×8×8 k-mesh, bands at 2 k-points, spin-polarised): 20 s on 4 vCPUs (Intel Xeon).", "Together these used 54 vCPU-minutes."]}}